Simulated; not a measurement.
{"formula": "Sc2Mg5Zr", "space_group": "Amm2", "property": "Bader charges", "method": {"name": "r²SCAN, with Bader's analysis of the density", "program": "our DFT code", "known_error": "In our tests on over 100 crystals, our DFT code's and VASP's mean charges of an element differed by 0.01 e in the median, and by about 0.3 e at most, in perchlorates, where our DFT code's match a calculation with all the electrons."}, "notes": ["Sites are numbered by element in the order of the structure's list, and are given only where an element's atoms differ by 0.05 e or more.", "A Bader charge is not an oxidation state: in a salt it's usually smaller, and in an alloy it also counts how the atoms share the space.", "Our own script averages the atoms' charges, and gives any maximum of the density on a bond between two like atoms of a non-metal or metalloid to those atoms.", "Electrons between the atoms, as in an electride, count as an atom's unless the density has a maximum there."], "caution": "The crystal's structure or ground state is in some doubt; see the notes after the results.", "values": {"mean_charges_e": {"Sc": 0.9, "Mg": 0.58, "Zr": -4.7}, "charges_of_unlike_sites_e": {"Sc1": 0.85, "Sc2": 0.96, "Mg1": 0.99, "Mg2": 0.29, "Mg3": 0.66}, "mean_basin_volumes_Å3": {"Sc": 18.0, "Mg": 15.2, "Zr": 68.9}}, "structure": {"cell": {"a": 4.94, "b": 7.364, "c": 9.942}, "sites": [["Sc", "2a", 0, 0, 0], ["Sc", "2b", 0.5, 0, 0.2688], ["Mg", "2a", 0, 0, 0.5178], ["Mg", "4d", 0, 0.2427, 0.2582], ["Mg", "4e", 0.5, 0.2467, 0.0122], ["Zr", "2b", 0.5, 0, 0.7573]], "relaxed_in": "r²SCAN", "starting_structure": "a calculated one from the Open Quantum Materials Database"}, "ground_state": {"method": "r²SCAN", "program": "our DFT code", "energy_above_hull_meV_per_atom": 47, "magnetic_order": "antiferromagnetic", "kind_of_order_is_decided_in_this_method": false}, "notes_on_the_results": {"notes": ["The remaining notes are on the crystal's structure and ground state.", "The magnetic order is undecided, since the lowest states are too close to rank with confidence. DFT often gives a metal weak moments that the real one lacks, so this one's may not be real."]}, "run_times": {"this_property": ["Our DFT code, r²SCAN single point with Bader charges (16 atoms, 256 k-points, spin-polarised): 2.7 min on 16 vCPUs (AMD EPYC)."]}}